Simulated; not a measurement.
{"formula": "Sc2Mg2Ni", "space_group": "I4/mmm", "property": "Bader charges", "method": {"name": "r²SCAN, with Bader's analysis of the density", "program": "our DFT code", "known_error": "In our tests on over 100 crystals, our DFT code's and VASP's mean charges of an element differed by 0.01 e in the median, and by about 0.3 e at most, in perchlorates, where our DFT code's match a calculation with all the electrons."}, "notes": ["A Bader charge is not an oxidation state: in a salt it's usually smaller, and in an alloy it also counts how the atoms share the space.", "Our own script averages the atoms' charges, and gives any maximum of the density on a bond between two like atoms of a non-metal or metalloid to those atoms.", "Electrons between the atoms, as in an electride, count as an atom's unless the density has a maximum there."], "values": {"mean_charges_e": {"Sc": 1.28, "Mg": -0.22, "Ni": -2.13}, "mean_basin_volumes_Å3": {"Sc": 13.8, "Mg": 23.7, "Ni": 25.6}}, "structure": {"cell": {"a": 3.207, "c": 19.535}, "sites": [["Sc", "4e", 0, 0, 0.4232], ["Mg", "4e", 0, 0, 0.1957], ["Ni", "2a", 0, 0, 0]], "relaxed_in": "r²SCAN", "starting_structure": "a calculated one from the Alexandria database"}, "ground_state": {"method": "r²SCAN", "program": "our DFT code", "energy_above_hull_meV_per_atom": 0, "magnetic_order": "none"}, "run_times": {"this_property": ["Our DFT code, r²SCAN single point with Bader charges (5 atoms, 1,024 k-points): 19 s on 4 vCPUs (AMD EPYC)."]}}